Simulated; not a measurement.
{"material": "amorphous SiO₂/largely crystalline HfO₂ with an oxide layer of 50% Ho and 50% Lu", "family": "dipole layers between amorphous silica and largely crystalline hafnia", "design": {"dopant": "Lu", "codopant": "Ho", "share": 50}, "added_cations_1e14_per_cm2": {"Ho": 3.63, "Lu": 3.63}, "method": "Learned potentials made this structure. NEP89 quenched the two films, and PET-MAD relaxed them, and then, with every mass set to 25 u, melted the middle of the stack at 5000 K, held it at 3200 K for 4.5 ps, cooled it to 1400 K in 9 ps and then to 100 K, and relaxed it. r²SCAN in our DFT code at 500 eV (PAW, Γ point, dipole correction) then relaxed it for up to 12 steps, towards 0.12 eV/Å. Atoms tagged 0 stayed where the potentials put them, and those tagged 2 moved as one body. The undoped stacks' and crystalline oxides' values were calculated beforehand in our DFT code, with the same PAW files. A threshold shift is the vacuum step of a blank, which is the same stack with a layer of HfO₂, less this stack's. The learned potential is poor for open 4f shells, so it melted Y in place of Ho, and only the DFT relaxation tells the two apart. There Ho is trivalent, with its 4f electrons held in the core, so their levels are left out of the gap.", "check_against_measurements": "This method missed its check: for six elements, differences between mean shifts were 0.32 V off, where 0.25 was allowed and predicting no change gives 0.44. That supports a large change's direction, and not its size. The other quantities are unchecked. No measured shift was compared for Ho. No measured shift was compared for Lu.", "limits": "There is no silicon channel, gate metal or fixed charge, and the layer was put at the interface by hand. The potentials have no explicit long-range electrostatics. PET-MAD's energies favour large dipoles more than r²SCAN's do, so it probably exaggerates differences between layers. The slab's free faces can set its gap. The melt's height is fixed by an assumed volume for each oxide, which the added thickness mostly repeats.", "note": "This is one small glass. Its step scatters from glass to glass by 0.6 to 1.2 V, depending on the layer, so only the mean of many is a prediction. A state's shares are as our DFT code divides it among the atoms, and another division would give other shares.", "caution": "Some of these results are doubtful; see the notes after them.", "zero_of_the_shifts": "The blank only adds HfO₂ to HfO₂, which should shift nothing, yet its vacuum step lies 0.26 ± 0.05 V from that of the stack with no layer, for an unknown cause. So the zero of these shifts is unsure by about that much, and those from the blank were mostly more negative than the measured ones. This layer's mean shift is negative from the blank and positive from the stack with no layer, so the calculation doesn't show which way it moves a threshold.", "threshold_shift_of_all_cells_V": {"mean": -0.219, "standard_error": 0.072, "cells": 128, "mean_from_the_stack_with_no_layer": 0.046}, "r2SCAN": {"vacuum_step_hafnia_less_silica_eV": -1.53, "slab_gap_eV": 3.842, "highest_filled_state_shares": {"O": 0.94, "Si": 0.0, "Hf": 0.06, "Lu": 0.0, "Ho": 0.0}, "lowest_empty_state_shares": {"O": 0.39, "Si": 0.0, "Hf": 0.6, "Lu": 0.0, "Ho": 0.01}, "threshold_shift_V": 0.253, "largest_force_left_eV_per_angstrom": 0.441, "dopants": {"Ho": {"effective_coordination_number": 5.32, "oxygen_bond_angstrom": 2.26, "share_of_its_oxygens_on_Si": 0.22, "share_of_its_oxygens_on_Hf": 0.78}, "Lu": {"effective_coordination_number": 4.99, "oxygen_bond_angstrom": 2.205, "share_of_its_oxygens_on_Si": 0.37, "share_of_its_oxygens_on_Hf": 0.74}}, "Si_O_Si_bridges": 44, "oxygens_on_one_Si": 9, "O_O_bonds": 0}, "structure_from_the_learned_potentials": {"cell_angstrom": [10.5, 10.5, 29.0], "elements": "O O O O O O Si O Si Si Si O O O O O Si Si Si O O O O O O Si Si Si O O O Si O O O O Si O O O O Si O O O O Si Si O O Si Si O O Si O O O O O Si Si Si Si O O O Si O O O Si O O Hf O O Hf Hf Hf O O O Hf O O O O Hf O O O Hf O O Hf O O O O Hf O Hf O O Hf O O O O O O Hf Hf Hf O Hf Hf O O O Hf Hf O Hf O O O Hf O Hf O O O O O O O O Hf Hf O O Hf Lu O Ho O Ho O O O O O Ho Lu O Lu O O O O Ho Lu", "tags": "01000110010010111010110110011101111010000110111101110000110000011010101022221112112112212212212122211122122221112211111112221112121121212122221111111111111111111111", "positions_angstrom": [[2.609, 7.785, 8.218], [5.607, 9.363, 13.236], [5.663, 5.964, 8.435], [4.306, 8.141, 6.27], [8.296, 1.01, 6.107], [6.327, 4.204, 14.012], [9.566, 9.826, 11.972], [8.242, 5.737, 7.43], [5.286, 4.387, 8.369], [9.626, 4.347, 11.616], [10.488, 8.053, 6.384], [6.395, 3.799, 7.36], [3.528, 3.327, 11.777], [2.153, 3.563, 5.65], [5.329, 3.861, 9.888], [1.263, 9.753, 9.388], [2.244, 4.365, 11.518], [8.825, 5.439, 5.944], [1.292, 8.168, 9.05], [3.838, 4.085, 7.707], [4.664, 1.375, 10.053], [2.804, 5.803, 12.065], [0.274, 1.742, 5.94], [8.549, 3.466, 12.427], [5.85, 7.545, 15.453], [6.728, 1.001, 6.437], [0.624, 3.317, 6.184], [5.408, 9.009, 14.85], [7.907, 6.919, 9.616], [9.886, 0.423, 10.824], [6.477, 1.127, 8.065], [5.622, 0.296, 9.26], [0.697, 4.308, 12.225], [6.339, 10.017, 10.551], [6.054, 2.507, 12.044], [6.797, 8.0, 7.454], [0.715, 3.432, 9.297], [1.538, 8.068, 5.866], [9.853, 0.628, 8.134], [2.889, 5.972, 6.195], [6.051, 10.086, 6.013], [2.026, 7.318, 11.921], [1.111, 1.89, 9.573], [4.785, 4.361, 5.29], [6.368, 10.122, 15.596], [1.921, 4.313, 9.943], [4.879, 2.727, 10.951], [0.265, 0.516, 9.468], [9.567, 6.902, 5.646], [9.836, 3.824, 10.087], [6.668, 9.349, 12.027], [8.402, 7.206, 11.103], [9.976, 4.324, 5.614], [4.895, 9.647, 8.334], [7.15, 6.618, 8.247], [6.222, 2.207, 5.453], [2.375, 0.612, 14.277], [1.393, 7.316, 10.421], [7.487, 4.775, 5.181], [0.604, 3.731, 7.738], [3.409, 4.463, 6.173], [5.507, 8.925, 7.016], [6.265, 3.812, 5.739], [7.133, 3.072, 13.193], [2.881, 8.597, 12.351], [0.049, 7.833, 8.036], [2.135, 8.544, 18.098], [2.859, 7.511, 6.634], [9.077, 5.868, 11.699], [9.984, 9.557, 6.035], [9.492, 8.408, 11.182], [9.77, 0.587, 6.527], [8.822, 3.697, 21.805], [1.829, 8.948, 21.812], [7.073, 10.362, 22.29], [3.573, 1.302, 23.819], [8.245, 1.101, 17.055], [2.22, 2.059, 15.554], [8.866, 3.431, 19.76], [5.324, 2.449, 23.393], [3.798, 8.985, 15.202], [7.038, 2.62, 19.8], [3.578, 8.994, 23.77], [1.928, 9.23, 14.1], [3.224, 5.967, 15.227], [1.826, 6.226, 22.002], [7.075, 6.553, 23.814], [9.247, 6.557, 17.828], [7.074, 5.112, 22.289], [1.825, 3.699, 21.808], [5.628, 1.058, 17.842], [5.327, 3.695, 21.806], [3.574, 10.361, 22.294], [7.031, 7.39, 20.804], [8.824, 8.946, 21.808], [10.33, 1.623, 17.638], [0.076, 6.553, 23.817], [5.323, 0.975, 22.005], [7.075, 1.304, 23.815], [4.238, 2.686, 15.627], [10.473, 8.468, 17.431], [7.522, 1.959, 14.306], [8.823, 2.45, 23.39], [3.576, 3.744, 23.764], [7.43, 8.134, 18.466], [1.827, 7.698, 23.394], [1.825, 0.976, 22.004], [0.074, 1.304, 23.817], [3.576, 6.551, 23.815], [10.434, 5.041, 20.064], [6.36, 4.406, 17.195], [0.114, 1.505, 15.645], [0.074, 10.363, 22.293], [3.575, 5.112, 22.289], [8.71, 6.966, 19.854], [4.975, 9.131, 17.843], [5.465, 1.444, 19.774], [0.087, 4.987, 17.446], [10.21, 5.302, 15.614], [8.753, 9.053, 16.378], [7.612, 5.14, 19.926], [5.325, 7.698, 23.39], [1.825, 2.449, 23.392], [0.074, 8.994, 23.768], [5.633, 8.26, 19.756], [3.24, 5.2, 20.16], [0.039, 2.226, 19.67], [8.824, 0.973, 22.002], [1.991, 6.992, 19.76], [5.323, 8.947, 21.806], [3.281, 10.129, 18.302], [6.643, 10.195, 19.933], [5.325, 6.224, 22.0], [10.361, 10.233, 18.223], [7.072, 8.995, 23.765], [3.723, 0.204, 20.136], [7.075, 3.746, 23.767], [5.261, 6.584, 18.236], [0.072, 3.746, 23.764], [0.074, 5.114, 22.29], [8.825, 7.698, 23.394], [8.825, 6.225, 22.003], [0.079, 7.816, 19.646], [7.084, 9.966, 17.539], [3.674, 7.314, 16.78], [1.297, 3.312, 17.462], [7.103, 6.446, 16.868], [10.467, 9.937, 13.295], [5.423, 4.634, 19.225], [8.045, 10.112, 12.581], [4.095, 2.838, 19.281], [7.094, 7.778, 11.877], [0.947, 7.279, 13.121], [2.154, 3.655, 14.295], [8.886, 0.284, 14.917], [2.057, 3.381, 19.576], [1.784, 6.062, 17.964], [1.27, 5.602, 14.374], [9.18, 3.529, 17.791], [1.056, 8.377, 15.711], [3.676, 7.899, 20.036], [2.257, 0.98, 17.355], [6.361, 2.477, 16.262], [4.189, 4.325, 14.346]]}, "structure_after_r2SCAN": {"cell_angstrom": [10.5, 10.5, 29.0], "elements": "O O O O O O Si O Si Si Si O O O O O Si Si Si O O O O O O Si Si Si O O O Si O O O O Si O O O O Si O O O O Si Si O O Si Si O O Si O O O O O Si Si Si Si O O O Si O O O Si O O Hf O O Hf Hf Hf O O O Hf O O O O Hf O O O Hf O O Hf O O O O Hf O Hf O O Hf O O O O O O Hf Hf Hf O Hf Hf O O O Hf Hf O Hf O O O Hf O Hf O O O O O O O O Hf Hf O O Hf Lu O Ho O Ho O O O O O Ho Lu O Lu O O O O Ho Lu", "tags": "01000110010010111010110110011101111010000110111101110000110000011010101022221112112112212212212122211122122221112211111112221112121121212122221111111111111111111111", "positions_angstrom": [[2.609, 7.785, 8.218], [5.436, 9.476, 13.051], [5.663, 5.964, 8.435], [4.306, 8.141, 6.27], [8.296, 1.01, 6.107], [6.303, 4.248, 13.732], [9.471, 9.828, 11.901], [8.242, 5.737, 7.43], [5.286, 4.387, 8.369], [9.483, 4.397, 11.498], [10.488, 8.053, 6.384], [6.395, 3.799, 7.36], [3.7, 3.349, 11.742], [2.153, 3.563, 5.65], [5.434, 3.83, 9.853], [1.23, 9.724, 9.437], [2.16, 4.168, 11.816], [8.825, 5.439, 5.944], [1.282, 8.154, 9.036], [3.838, 4.085, 7.707], [4.59, 1.374, 9.956], [2.75, 5.758, 12.06], [0.274, 1.742, 5.94], [8.501, 3.373, 12.25], [5.708, 7.584, 15.159], [6.728, 1.001, 6.437], [0.624, 3.317, 6.184], [5.272, 9.074, 14.64], [7.892, 6.985, 9.586], [9.77, 0.411, 10.754], [6.477, 1.127, 8.065], [5.596, 0.318, 9.218], [0.449, 4.524, 12.18], [6.357, 10.07, 10.469], [6.108, 2.34, 11.89], [6.797, 8.0, 7.454], [0.707, 3.428, 9.326], [1.538, 8.068, 5.866], [9.853, 0.628, 8.134], [2.889, 5.972, 6.195], [6.051, 10.086, 6.013], [2.04, 7.255, 11.784], [1.063, 1.864, 9.575], [4.785, 4.361, 5.29], [6.236, 10.175, 15.368], [1.892, 4.127, 10.174], [4.907, 2.692, 10.87], [0.237, 0.498, 9.465], [9.567, 6.902, 5.646], [9.773, 3.885, 9.981], [6.581, 9.412, 11.94], [8.275, 7.231, 11.101], [9.976, 4.324, 5.614], [4.895, 9.647, 8.334], [7.15, 6.618, 8.247], [6.222, 2.207, 5.453], [2.308, 0.681, 13.866], [1.338, 7.207, 10.332], [7.487, 4.775, 5.181], [0.604, 3.731, 7.738], [3.409, 4.463, 6.173], [5.507, 8.925, 7.016], [6.265, 3.812, 5.739], [7.095, 3.045, 12.999], [2.904, 8.549, 12.157], [0.049, 7.833, 8.036], [2.032, 8.712, 17.819], [2.859, 7.511, 6.634], [8.789, 5.844, 11.695], [9.984, 9.557, 6.035], [9.415, 8.38, 11.192], [9.77, 0.587, 6.527], [8.649, 3.931, 21.419], [1.656, 9.182, 21.426], [6.9, 10.595, 21.904], [3.4, 1.536, 23.433], [8.131, 1.271, 16.801], [2.14, 2.129, 15.077], [8.656, 3.628, 19.394], [5.151, 2.682, 23.007], [3.661, 9.057, 15.004], [6.824, 2.831, 19.436], [3.405, 9.227, 23.384], [1.863, 9.26, 13.826], [3.057, 5.962, 15.026], [1.653, 6.46, 21.616], [6.902, 6.786, 23.428], [9.076, 6.742, 17.477], [6.901, 5.345, 21.903], [1.652, 3.932, 21.422], [5.442, 1.212, 17.477], [5.154, 3.929, 21.42], [3.401, 10.594, 21.908], [6.888, 7.599, 20.5], [8.651, 9.18, 21.422], [10.147, 1.864, 17.27], [-0.097, 6.786, 23.43], [5.15, 1.208, 21.618], [6.902, 1.537, 23.429], [4.091, 2.876, 15.173], [10.373, 8.652, 17.144], [7.424, 2.006, 14.186], [8.65, 2.683, 23.004], [3.403, 3.977, 23.378], [7.262, 8.277, 18.146], [1.654, 7.931, 23.008], [1.652, 1.209, 21.618], [-0.099, 1.537, 23.431], [3.403, 6.784, 23.429], [10.229, 5.264, 19.687], [6.125, 4.54, 16.884], [0.03, 1.721, 15.28], [-0.098, 10.596, 21.907], [3.402, 5.345, 21.902], [8.542, 7.168, 19.502], [4.847, 9.26, 17.551], [5.277, 1.622, 19.399], [-0.093, 5.181, 17.133], [10.026, 5.408, 15.298], [8.67, 9.259, 16.151], [7.41, 5.35, 19.546], [5.152, 7.932, 23.004], [1.652, 2.682, 23.006], [-0.099, 9.228, 23.382], [5.461, 8.41, 19.438], [3.065, 5.39, 19.778], [-0.169, 2.433, 19.314], [8.651, 1.206, 21.616], [1.83, 7.208, 19.444], [5.15, 9.18, 21.419], [3.176, 10.3, 17.891], [6.492, 10.393, 19.563], [5.152, 6.457, 21.614], [10.422, 10.484, 17.812], [6.899, 9.228, 23.379], [3.54, 0.389, 19.742], [6.902, 3.979, 23.38], [5.113, 6.724, 17.957], [-0.101, 3.979, 23.377], [-0.099, 5.347, 21.904], [8.652, 7.932, 23.007], [8.652, 6.459, 21.616], [-0.096, 8.044, 19.299], [6.959, 10.125, 17.275], [3.473, 7.363, 16.534], [1.126, 3.491, 17.143], [6.92, 6.543, 16.617], [10.398, 9.989, 13.195], [5.246, 4.786, 18.912], [7.966, 10.128, 12.538], [3.909, 3.015, 18.926], [6.963, 7.829, 11.835], [0.91, 7.395, 12.949], [2.149, 3.749, 13.524], [8.816, 0.404, 14.694], [1.889, 3.586, 19.22], [1.598, 6.274, 17.633], [1.122, 5.696, 14.124], [8.976, 3.746, 17.432], [0.983, 8.465, 15.456], [3.528, 8.036, 19.769], [2.329, 1.138, 16.787], [6.167, 2.626, 15.952], [4.204, 4.557, 13.939]]}, "notes_on_the_results": {"known_limit": "Where our DFT code holds a lanthanide's 4f shell in the core, it uses pslibrary's PAW files with an added f projector. That projector was set by agreement with VASP, so a repeat in VASP isn't wholly independent. "}, "run_times": ["melt and quench of 2 cells with the learned potential PET-MAD, 64 runs (164 atoms): 3,390 to 8,119 s each on 4 vCPUs (AMD EPYC).", "r²SCAN relaxation in our DFT code, 128 runs (164 atoms): 139 to 1,400 s each on 16 vCPUs (AMD EPYC, Intel Xeon).", "HSE06 single point in our DFT code, 4 runs (164 atoms): 642 to 1,086 s each on 16 vCPUs (AMD EPYC, Intel Xeon)."]}